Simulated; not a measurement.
{"formula": "Ba2Cu3O6", "space_group": "Fmmm", "property": "plasma frequency and Fermi velocity", "method": {"name": "r²SCAN", "program": "The DFT code and BoltzTraP2 26.3.1", "known_error": "In our tests on 28 metals, its plasma frequencies missed the measured ones by 13% in the median and were mostly too high, most of all in the magnets Fe and FeSn, at 1.7 and 2.6 times the measured."}, "notes": ["BoltzTraP2 interpolated the bands from 315 irreducible k-points. The sums over the Fermi surface are at 300 K, without spin–orbit coupling. The plasma frequency is Drude's, unscreened. All electrons are taken to have one mean free path λ, which isn't calculated. Correlations that make electrons heavier are left out.", "These are the figures of the magnetic order that is given, and can change much with that order.", "The remaining notes are on the crystal's structure and ground state.", "Without a U, r²SCAN can turn an insulating oxide or halide with moments into a metal.", "r²SCAN can give a metal moments that are too large, or that the real one lacks, and can choose the wrong order."], "structure": {"cell": {"a": 8.234, "b": 11.226, "c": 14.542}, "sites": [["Ba", "8f", 0.25, 0.25, 0.25], ["Ba", "8h", 0, 0.2332, 0], ["Cu", "8g", 0.3056, 0, 0], ["Cu", "16n", 0.1519, 0, 0.1484], ["O", "16m", 0, 0.1157, 0.1844], ["O", "32p", 0.2149, 0.1124, 0.4099]], "relaxed_in": "r²SCAN", "starting_structure": "a calculated one from the Materials Project"}, "values": {"plasma_frequency_eV": 0.65, "rms_fermi_velocity_1e5_m_per_s": 0.65, "resistivity_times_mean_free_path_1e-16_ohm_m2": 82.3, "lowest_plasma_frequency_eV": 0.52, "highest_plasma_frequency_eV": 0.84, "resistivity_times_mean_free_path_along_best_axis_1e-16_ohm_m2": 57.2, "resistivity_times_mean_free_path_along_worst_axis_1e-16_ohm_m2": 110, "spin_polarisation_of_current_percent": 100}, "ground_state": {"method": "r²SCAN", "program": "dft", "energy_above_hull_meV_per_atom": 67, "magnetic_order": "ferromagnetic"}, "notes_on_the_results": {"notes": ["The plasma frequency is 0.84 eV along b, 0.55 along c and 0.52 along a, with a root mean square of 0.65.", "The resistivity times λ is 57.2 × 10⁻¹⁶ Ω m² along b, 101 along c and 110 along a, with a harmonic mean of 82.3.", "The mean plasma frequency is 0.65 eV for the majority spin and 0.01 eV for the minority spin, which add in squares. In these sums the two spins have 0.59 and 0.00 states per eV and atom. With one relaxation time, the current's spin polarisation is 100%, in favour of the majority spin.", "The remaining notes are on the crystal's structure and ground state.", "The crystal lies 67 meV per atom above another structure of this formula, one from the Materials Project in space group P2/m.", "The ground state's Fermi level lies about 0.2 eV above a gap of about 0.9 eV, with 2 electrons between them for every 22 atoms."]}, "run_times": {"this_property": ["r²SCAN single point with band energies, 5 runs (22 atoms, 288 k-points, spin-polarised): from 39 s (bands at 48 k-points) to 3.7 min (bands at 320 k-points) on 16 vCPUs, summing to 9.0 min.", "BoltzTraP2, band interpolation and Boltzmann transport, 3 runs (22 atoms, 8 bands): from 4 s (315 irreducible k-points) to 5 s (111 irreducible k-points) on 4 vCPUs (AMD EPYC), summing to 14 s.", "Together these used 2.4 vCPU-hours."]}}